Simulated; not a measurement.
{"formula": "LaRuSi2", "space_group": "P2_1/m", "property": "electric field gradients and quadrupole couplings", "method": {"name": "r²SCAN", "program": "dft", "known_error": "In our tests on 74 crystals, 83 quadrupole couplings of various elements lay typically 10% from the measured ones, and within 25% four times in five, though small ones can be far off."}, "notes": ["The gradients are for atoms at rest. Vzz is the tensor's principal value of largest size. A coupling is the size of eQVzz/h, for the isotope's tabulated quadrupole moment Q (Stone, IAEA, INDC(NDS)-0833, 2021). A site's number counts its element's sites in the structure's order."], "caution": "Some of these results are doubtful; see the notes after them.", "structure": {"cell": {"a": 4.54, "b": 4.12, "c": 8.39, "beta": 102.68}, "sites": [["La", "2e", 0.0924, 0.25, 0.2016], ["Ru", "2e", 0.3801, 0.25, 0.6107], ["Si", "2e", 0.4617, 0.25, 0.9077], ["Si", "2e", 0.8295, 0.25, 0.5062]], "relaxed_in": "r²SCAN", "starting_structure": "a calculated one from the Materials Project"}, "values": {"sites": {"La": {"Vzz_1e21_V_per_m2": 2.2, "asymmetry": 0.45, "Vzz_axis": "at 50° to its shortest bond (to Si)", "isotope": "139La", "quadrupole_coupling_size_MHz": 10.9, "highest_NQR_line_MHz": 2.3}, "Ru": {"Vzz_1e21_V_per_m2": -3.51, "asymmetry": 0.45, "isotope": "101Ru", "quadrupole_coupling_size_MHz": 39.1, "highest_NQR_line_MHz": 11.3}, "Si1": {"Vzz_1e21_V_per_m2": 3.24, "asymmetry": 0.57}, "Si2": {"Vzz_1e21_V_per_m2": -1.94, "asymmetry": 0.54}}}, "ground_state": {"method": "r²SCAN", "program": "dft", "energy_above_hull_meV_per_atom": 0, "magnetic_order": "none"}, "notes_on_the_results": {"notes": ["At Ru, Si1 and Si2, a coarser mesh of k-points may change the gradient by up to a quarter, or by 0.04 × 10²¹ V/m² where it is small."]}, "run_times": {"this_property": ["r²SCAN single point with electric field gradients, 2 runs (8 atoms): 12 s (1,188 k-points) and 25 s (2,560 k-points) on 16 vCPUs."]}}